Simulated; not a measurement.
{"formula": "Ba2LuTaO6", "space_group": "Fm-3m", "property": "vacancy", "of": {"defect": "Lu vacancy", "charge": 0}, "method": {"name": "r²SCAN supercell, relaxed in a fixed cell", "program": "dft", "known_error": "In 25 pure metals the vacancy's energy was 0.3 eV from the measured one on average and up to 1.1 eV off, and five vacancies other than O's in compounds with a gap were 0.2 to 1.1 eV too low; no alloy or metallic compound was checked, and of magnetic compounds only two oxides, whose O vacancies were 0.3 and 0.9 eV too high."}, "notes": ["Only the neutral defect was calculated, though in a crystal with a gap a charged one may cost less.", "The values leave out spin–orbit coupling.", "The remaining notes are on the crystal's structure and ground state.", "In a wide-gap oxide of Ti, V, Nb, Ta, Mo or W, the gap in r²SCAN is typically 0 to 15% below the measured edge of absorption, by our tests.", "With spin–orbit coupling a gap in r²SCAN is usually too narrow, so it needn't be nearer the real one than the gap without."], "values": {"formation_energy_with_its_atom_put_in_its_element_eV": null, "element_as": null, "change_of_net_moment_muB": null}, "structure": {"cell": {"a": 8.385}, "sites": [["Ba", "8c", 0.25, 0.25, 0.25], ["Lu", "4a", 0, 0, 0], ["Ta", "4b", 0.5, 0.5, 0.5], ["O", "24e", 0.2621, 0, 0]], "relaxed_in": "r²SCAN", "starting_structure": "a calculated one from the Materials Project"}, "ground_state": {"method": "r²SCAN", "program": "dft", "energy_above_hull_meV_per_atom": 0, "magnetic_order": "none"}, "notes_on_the_results": {"notes": ["Its energy isn't settled. One Ba lies 7.0 Å away, about as far as the supercell reaches, yet its bond to one O, which is 4.6 Å from the defect, goes from 2.97 to 3.31 Å. So the distortion may be that of the defect and its copies together, and a lone one's may differ. In a supercell of 60 atoms that repeats every 10.3 Å, the calculation gave 13.13 eV for the vacancy, against hcp Lu (space group P6_3/mmc, ferromagnetic in r²SCAN, unlike the real metal; the moments lower that metal by about 25 meV per Lu atom). The cell's net moment changed by 1.00 μB. A lone vacancy's energy in this crystal may be very different, so nothing here counts as a value. A learned potential (PET-OMat) gave DFT its first guess. Two further starting structures for DFT had a new bond between two of the vacancy's anions, or one anion moved into the empty site. Those gave no clearly lower form."]}, "run_times": {"this_property": ["The learned potential PET-OMat, relaxations of a supercell with a vacancy (59 atoms, 1 defect position): 36 s on 16 vCPUs (Intel Xeon).", "r²SCAN relaxation in a fixed cell, 9 runs (8 k-points): from 16 s (59 atoms, spin-polarised, 4 steps) to 5.5 min (59 atoms, spin-polarised, 16 steps) on 16 vCPUs, summing to 17 min.", "r²SCAN single point, 11 runs: from 22 s to 2.7 min (both of those: 59 atoms, 8 k-points, spin-polarised) on 16 vCPUs (Intel Xeon), summing to 15 min.", "r²SCAN single point, 2 runs (10 atoms): 13 s (48 k-points) and 23 s (162 k-points) on 4 vCPUs (Intel Xeon).", "Together these used 8.7 vCPU-hours.", "Its runs, timed or not, include those on the perfect crystal, but not any shared ones behind its element's energy."]}}